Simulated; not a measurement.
{"stack_from_the_bottom_up": "Cu(111) | 4 atomic planes of Ir(111) | Cu(111)", "subject": "The electrical resistance and the adhesion of a thin crystalline layer between two conductors, as at the floor of a via in a chip's wiring.", "series": ["Conductors on both sides of 4 atomic planes of Ir(111) (what changes is the conductor, and with it the match of the lattices)", "Liners between two crystals of Cu(111) (what changes is the liner, which is one sheet, a film of about 1 nm, or a few such films)"], "method": {"structure": "Plane-wave PAW r²SCAN in our DFT code, at 0 K, with a smooth cutoff centred on 570 eV and no spin–orbit coupling. The slab has 176 atoms and 74 Å², with vacuum beyond it and a dipole correction. Its crystals share one plane lattice, at which each bulk was relaxed along the normal. Each lead's outer planes keep that bulk's spacing, and the upper ones move as one block. The rest was relaxed with 12 k-points in the plane and 0.2 eV of Gaussian smearing, without spin.", "search": "The learned potentials PET-MAD-XS and PET-MAD proposed forms, in 360 relaxations and short anneals. Those varied each crystal's translation and twin, and the number of each lead's atoms at its face (by whole formula units), which come from or go to its bulk. 2 of 2 independent searches ended within 0.01 J/m² of PET-MAD's lowest. r²SCAN relaxed 7 forms, and the lowest that kept both leads' crystals whole is given, whose start PET-MAD had put 0.02 J/m² over its own. The faces, their terminations and orientation, and the repeat were chosen, and not searched. The interfaces were kept sharp, so mixing and reaction weren't tried.", "resistance": "Landauer transmission at zero bias between two semi-infinite perfect crystals, from plane-wave PAW DFT in our DFT code, in r²SCAN, PBEsol and LAK (the meta-GGA of Lebeda, Aschebrock and Kümmel), all on one structure. The junction's potential comes from a slab of 306 atoms, with about 15 Å or more of each crystal, k-points that span 38 Å or more, a Gaussian smearing of 0.1 eV and no search for lower electronic states. Each crystal's potential comes from a bulk run of its own. The plane waves fade out smoothly around 570 eV in r²SCAN, 360 eV in PBEsol and 570 eV in LAK. The conductance per area, G, is averaged over the electrons' energies at 300 K, with the atoms at rest, and is summed over 627 inequivalent k-points in r²SCAN, which the program refined. With G₁ and G₂ the perfect crystals' ballistic conductances, the specific resistance is 1/G − (1/G₁ + 1/G₂)/2, a formula that takes the arriving electrons' directions to be randomised. 1 fΩ m² is 10⁻¹⁵ Ω m².", "adhesion": "The work of adhesion parts two materials. A bare lead is left with a perfect, pure face, for which any atoms come from or go to its bulk, and a film stays on its other side. The stack has the same layers from both ends, so only its upper side was parted. Each half keeps the stack's plane lattice, and was shaken and relaxed by r²SCAN, with no search for reconstructions. The energies are single points with 24 k-points and 0.15 eV of smearing, extrapolated to none, each with a search for lower electronic states, which tries other magnetic orders in r²SCAN only. PBEsol and RPBE use r²SCAN's structures, scaled evenly to their own mean volume of the two leads."}, "checks_and_errors": {"resistance": "This method missed its lab check. On sharp joins of 27 pairs of elemental metals, the main method differed from the resistances measured in cold, mostly sputtered multilayers by a factor of 1.8 on average, with 16 too high, and several off by over threefold. A magnet counted by a quarter of the sum of its two spins' resistances. Without the 4 pairs that mix most in those samples the mean factor was 1.6. Where two pairs' measurements differ by over 75%, it ordered them rightly 83% of the time. Through a layer of h-BN it was many orders of magnitude under the one measurement, whose transferred sheet may not have been in clean contact. We found no usable measurement for a conducting liner, a residue or a compound's join. As a second code, SIESTA with TBtrans repeated 88 of our smaller junctions in PBEsol, on the same structures and by the same formula. Of those, 53 had a liner or residue, and 81 were drawn at random. It gave no result on 2 more. It hadn't finished 2 more. Our DFT code's whole resistance differed from SIESTA's by a median 1.9%, and by at most 17%.", "adhesion": "Works of adhesion missed our lab check, on 12 similar pairs, nearly all with Cu. Clean cells at 0 K differed from the measurements, most of which were made hot, by 99% of their size on average (10 too high).", "our_tests_of_these_stacks": "In 12 stacks, longer leads with refined k-points moved the resistance by under 4%, but by 9% through graphene. In eight, denser k-points moved the work by under 1%. Relaxing 4 Å more of each lead moved the work by up to 3%, and the resistance by up to 4% in six joins and by 5, 9 and 21% through three crystalline films. In 11 such stacks drawn at random, a search of twice the effort from another seed found a form over 0.01 J/m² lower once, by 0.08 J/m². The match matters more: Mo(001) | TiN(001) | Mo(001) had about three times the resistance and twice the adhesion with Mo[100] along TiN[110], atom for atom, as with their cube axes aligned, at 8:9 cells.", "limits": "The film has no vacancies or grain boundaries, and its atoms are at rest, so it lacks a real film's own resistivity, and its resistance needn't rise with its thickness. A real liner is often amorphous, off its formula or oxidised. A small repeat has no widely spaced misfit dislocations, and fixes the crystals' orientation and strain."}, "layers_in_r²SCAN": {"lower Cu": {"crystal": "fcc", "surface_cells": 13, "principal_strains_in_the_plane_percent": [1.1, 1.1], "strain_along_the_normal_percent": -0.8}, "Ir": {"crystal": "fcc", "surface_cells": 12, "principal_strains_in_the_plane_percent": [-2.1, -2.1], "height_from_its_lowest_atom_to_its_highest_A": 6.72, "mean_and_largest_distance_of_an_atom_from_its_crystal's_site_A": [0.01, 0.03], "least_angle_between_its_closest_rows_and_those_of_the_crystal_below_deg": 16}, "upper Cu": {"crystal": "fcc", "surface_cells": 13, "principal_strains_in_the_plane_percent": [1.1, 1.1], "strain_along_the_normal_percent": -0.8, "least_angle_between_its_closest_rows_and_those_of_the_crystal_below_deg": 16, "orientation": "the lower lead's"}, "atoms_added_to_the_lower_and_the_upper_lead's_perfect_face": [-1, -1]}, "resistance": {"by_method": {"r²SCAN": {"specific_resistance_fOhm_m2": 0.525, "conductance_per_fOhm_m2": 0.7019, "perfect_crystal's_ballistic_conductance_per_fOhm_m2": 1.11, "percent_of_channels_reflected": 36.9, "program's_estimate_of_the_k_sum's_error_in_the_conductance_percent": 0.6}, "PBEsol": {"specific_resistance_fOhm_m2": 0.517, "conductance_per_fOhm_m2": 0.7051, "perfect_crystal's_ballistic_conductance_per_fOhm_m2": 1.11, "percent_of_channels_reflected": 36.5, "program's_estimate_of_the_k_sum's_error_in_the_conductance_percent": 0.4}, "LAK": {"specific_resistance_fOhm_m2": 0.58, "conductance_per_fOhm_m2": 0.6764, "perfect_crystal's_ballistic_conductance_per_fOhm_m2": 1.11, "percent_of_channels_reflected": 39.2, "change_in_the_resistance_on_every_other_k_point_percent": 5.7}}, "range_across_methods_as_percent_of_their_mean": 11.6, "what_it_adds_to_a_via_of_10_by_10_nm_in_r²SCAN_ohm": 5.25}, "adhesion": {"Ir | upper Cu": {"work_of_adhesion_J_m2": {"r²SCAN": 3.33, "PBEsol": 3.5, "RPBE": 2.57}, "work_functions_of_the_parted_faces_in_r²SCAN_eV": {"lower half": 5.56, "upper half": 4.8}}}, "bonds_and_charges_in_r²SCAN": {"lower Cu | Ir": {"spacing_of_the_two_first_layers_A": 2.15, "their_ranges_of_heights_A": [0.04, 0.02], "pairs_of_the_two_materials": {"Cu-Ir": {"shortest_A": 2.56, "within_3.28_A": {"per_nm2": 48.9, "mean_A": 2.64}}}, "atoms_at_the_interface": {"lower Cu": {"Cu": {"atoms": 12, "mean_bader_charge_e": 0.14}}, "Ir": {"Ir": {"atoms": 12, "mean_bader_charge_e": -0.15}}}}, "Ir | upper Cu": {"spacing_of_the_two_first_layers_A": 2.15, "their_ranges_of_heights_A": [0.02, 0.05], "pairs_of_the_two_materials": {"Ir-Cu": {"shortest_A": 2.56, "within_3.28_A": {"per_nm2": 48.9, "mean_A": 2.64}}}, "atoms_at_the_interface": {"Ir": {"Ir": {"atoms": 12, "mean_bader_charge_e": -0.15}}, "upper Cu": {"Cu": {"atoms": 12, "mean_bader_charge_e": 0.14}}}}, "the leads' deeper relaxed planes": {"lower Cu": {"Cu": {"atoms": 26, "mean_bader_charge_e": 0.0}}, "upper Cu": {"Cu": {"atoms": 26, "mean_bader_charge_e": 0.0}}}, "net_bader_charge_e_per_nm2": {"lower Cu": 2.1, "Ir": -4.2, "upper Cu": 2.1}}, "structure": {"about": "The relaxed slab. Its first 26 atoms and its next 26 are perfect crystal, which the lower and the upper lead continue.", "cell_A": [[9.2173, 0.0, 0.0], [-4.6086, 7.9824, 0.0], [0.0, 0.0, 41.0]], "atoms_A": [["Cu", 4.963, 4.094, 8.548], ["Cu", 4.254, 6.55, 8.548], ["Cu", 8.154, 1.023, 8.548], ["Cu", -1.773, 3.48, 8.548], ["Cu", -2.482, 5.936, 8.548], ["Cu", 1.418, 0.409, 8.548], ["Cu", 0.709, 2.865, 8.548], ["Cu", 0.0, 5.322, 8.548], ["Cu", -0.709, 7.778, 8.548], ["Cu", 3.191, 2.251, 8.548], ["Cu", 2.482, 4.708, 8.548], ["Cu", 1.773, 7.164, 8.548], ["Cu", 5.672, 1.637, 8.548], ["Cu", 3.9, 5.117, 6.5], ["Cu", 3.191, 7.573, 6.5], ["Cu", 7.09, 2.047, 6.5], ["Cu", 6.381, 4.503, 6.5], ["Cu", -3.545, 6.959, 6.5], ["Cu", 0.355, 1.433, 6.5], ["Cu", -0.355, 3.889, 6.5], ["Cu", -1.064, 6.345, 6.5], ["Cu", 2.836, 0.819, 6.5], ["Cu", 2.127, 3.275, 6.5], ["Cu", 1.418, 5.731, 6.5], ["Cu", 5.318, 0.205, 6.5], ["Cu", 4.609, 2.661, 6.5], ["Cu", 0.002, 5.491, 31.934], ["Cu", -0.707, 7.948, 31.934], ["Cu", 3.193, 2.421, 31.934], ["Cu", 2.484, 4.877, 31.934], ["Cu", 1.775, 7.334, 31.934], ["Cu", 5.674, 1.807, 31.934], ["Cu", 4.965, 4.263, 31.934], ["Cu", 4.256, 6.72, 31.934], ["Cu", 8.156, 1.193, 31.934], ["Cu", -1.77, 3.649, 31.934], ["Cu", -2.479, 6.105, 31.934], ["Cu", 1.42, 0.579, 31.934], ["Cu", 0.711, 3.035, 31.934], ["Cu", 1.066, 4.468, 33.983], ["Cu", 0.357, 6.924, 33.983], ["Cu", 4.256, 1.398, 33.983], ["Cu", 3.547, 3.854, 33.983], ["Cu", 2.838, 6.31, 33.983], ["Cu", 6.738, 0.784, 33.983], ["Cu", 6.029, 3.24, 33.983], ["Cu", 5.32, 5.696, 33.983], ["Cu", 0.002, 0.17, 33.983], ["Cu", -0.707, 2.626, 33.983], ["Cu", -1.416, 5.082, 33.983], ["Cu", -2.125, 7.538, 33.983], ["Cu", 1.775, 2.012, 33.983], ["Cu", 7.218, 2.031, 12.559], ["Cu", 6.278, 4.412, 12.544], ["Cu", -3.614, 6.925, 12.654], ["Cu", 0.422, 1.524, 12.647], ["Cu", -0.397, 4.022, 12.573], ["Cu", -1.2, 6.367, 12.64], ["Cu", 2.825, 0.803, 12.673], ["Cu", 2.125, 3.303, 12.659], ["Cu", 1.385, 5.782, 12.681], ["Cu", 5.369, 0.17, 12.658], ["Cu", 4.654, 2.523, 12.633], ["Cu", 3.847, 5.037, 12.671], ["Cu", 3.247, 7.562, 12.675], ["Cu", 6.024, 3.025, 10.554], ["Cu", 5.281, 5.528, 10.58], ["Cu", -0.007, 0.02, 10.603], ["Cu", -0.679, 2.474, 10.559], ["Cu", -1.454, 4.922, 10.558], ["Cu", -2.163, 7.372, 10.588], ["Cu", 1.792, 1.847, 10.59], ["Cu", 1.081, 4.308, 10.591], ["Cu", 0.329, 6.734, 10.606], ["Cu", 4.249, 1.184, 10.588], ["Cu", 3.56, 3.658, 10.601], ["Cu", 2.829, 6.134, 10.615], ["Cu", 6.738, 0.584, 10.588], ["Ir", 7.415, 0.745, 16.888], ["Ir", -4.092, 7.398, 16.891], ["Ir", -1.783, 6.072, 16.901], ["Ir", 0.514, 4.725, 16.887], ["Ir", 2.814, 3.402, 16.891], ["Ir", 5.107, 2.081, 16.902], ["Ir", 0.506, 7.398, 16.887], ["Ir", 2.816, 6.066, 16.881], ["Ir", 5.126, 4.744, 16.89], ["Ir", -1.794, 3.403, 16.895], ["Ir", 0.511, 2.063, 16.901], ["Ir", 2.814, 0.745, 16.899], ["Ir", 5.884, 0.745, 19.115], ["Ir", 3.583, 7.398, 19.11], ["Ir", -3.327, 6.068, 19.121], ["Ir", -1.024, 4.734, 19.118], ["Ir", 1.279, 3.402, 19.121], ["Ir", 3.579, 2.075, 19.131], ["Ir", -1.025, 7.398, 19.127], ["Ir", 1.278, 6.064, 19.106], ["Ir", 3.584, 4.736, 19.111], ["Ir", 5.886, 3.407, 19.119], ["Ir", -1.027, 2.073, 19.12], ["Ir", 1.28, 0.742, 19.133], ["Ir", 4.357, 0.745, 21.368], ["Ir", 2.051, 7.395, 21.349], ["Ir", 4.355, 6.069, 21.354], ["Ir", -2.555, 4.736, 21.364], ["Ir", -0.252, 3.403, 21.364], ["Ir", 2.051, 2.075, 21.376], ["Ir", -2.555, 7.395, 21.374], ["Ir", -0.249, 6.064, 21.357], ["Ir", 2.053, 4.737, 21.353], ["Ir", 4.356, 3.409, 21.364], ["Ir", 6.658, 2.074, 21.361], ["Ir", -0.255, 0.743, 21.366], ["Ir", 2.821, 0.745, 23.601], ["Ir", 0.517, 7.392, 23.586], ["Ir", 2.819, 6.07, 23.583], ["Ir", 5.124, 4.748, 23.581], ["Ir", -1.791, 3.399, 23.586], ["Ir", 0.51, 2.069, 23.598], ["Ir", -4.094, 7.395, 23.596], ["Ir", -1.776, 6.061, 23.589], ["Ir", 0.523, 4.732, 23.583], ["Ir", 2.819, 3.414, 23.594], ["Ir", 5.118, 2.078, 23.59], ["Ir", 7.418, 0.738, 23.583], ["Cu", -2.199, 7.551, 27.805], ["Cu", 1.811, 2.023, 27.796], ["Cu", 1.046, 4.554, 27.823], ["Cu", 0.363, 6.961, 27.821], ["Cu", 4.335, 1.331, 27.831], ["Cu", 3.563, 3.741, 27.842], ["Cu", 2.829, 6.281, 27.812], ["Cu", 6.872, 0.801, 27.845], ["Cu", 6.094, 3.186, 27.97], ["Cu", 5.212, 5.613, 27.873], ["Cu", 0.02, 0.198, 27.815], ["Cu", -0.625, 2.761, 27.872], ["Cu", -1.52, 5.18, 27.903], ["Cu", -1.056, 6.561, 29.895], ["Cu", 2.846, 0.999, 29.869], ["Cu", 2.108, 3.452, 29.876], ["Cu", 1.42, 5.924, 29.891], ["Cu", 5.358, 0.387, 29.89], ["Cu", 4.607, 2.816, 29.914], ["Cu", 3.874, 5.266, 29.903], ["Cu", 3.22, 7.727, 29.889], ["Cu", 7.141, 2.209, 29.928], ["Cu", 6.37, 4.683, 29.932], ["Cu", -3.543, 7.124, 29.88], ["Cu", 0.377, 1.606, 29.879], ["Cu", -0.354, 4.105, 29.909], ["Cu", 1.309, 6.033, 25.745], ["Cu", 3.622, 4.86, 25.743], ["Cu", 5.839, 3.482, 25.692], ["Cu", -1.124, 1.964, 25.731], ["Cu", 1.297, 0.719, 25.746], ["Cu", -0.96, 7.386, 25.741], ["Cu", -0.927, 4.61, 25.723], ["Cu", 1.271, 3.347, 25.743], ["Cu", 3.527, 2.163, 25.746], ["Cu", 5.779, 0.753, 25.739], ["Cu", 3.555, 7.409, 25.743], ["Cu", -3.184, 6.115, 25.736], ["Cu", 4.302, 0.808, 14.737], ["Cu", 1.984, 7.383, 14.737], ["Cu", 4.387, 6.138, 14.739], ["Cu", -2.443, 4.803, 14.774], ["Cu", -0.257, 3.25, 14.762], ["Cu", 2.017, 2.024, 14.736], ["Cu", -2.478, 7.408, 14.736], ["Cu", -0.161, 5.998, 14.74], ["Cu", 2.086, 4.698, 14.738], ["Cu", 4.341, 3.531, 14.745], ["Cu", 6.516, 2.114, 14.768], ["Cu", -0.338, 0.686, 14.743]]}, "run_times": ["r²SCAN relaxation of a bulk crystal, in our DFT code, 2 runs (1 atoms): 6 s each on 8 vCPUs (AMD EPYC).", "r²SCAN relaxation of the bulk crystals on their common plane lattice, in our DFT code (1 atoms): 61 s on 16 vCPUs (AMD EPYC).", "search for the stack's forms with the learned potentials PET-MAD-XS and PET-MAD, 2 runs (178 atoms): 986 to 1,027 s each on 16 vCPUs (Intel Xeon).", "r²SCAN relaxation of the stack, in our DFT code, 7 runs (176 to 178 atoms): 663 to 2,378 s each on 32 vCPUs (AMD EPYC, AMD EPYC 9755, Intel Xeon).", "r²SCAN single point of a strained bulk crystal, in our DFT code (1 atoms): 23 s on 16 vCPUs (Intel Xeon 6975P-C).", "r²SCAN single point, in our DFT code (176 atoms): 136 s on one H100.", "r²SCAN relaxation of one of the parted halves, in our DFT code (112 atoms): 42 s on one H100.", "r²SCAN single point, in our DFT code (112 atoms): 1,794 s on 32 vCPUs (AMD EPYC).", "PBEsol relaxation of a bulk crystal, in our DFT code (1 atoms): 5 s on 8 vCPUs (AMD EPYC).", "PBEsol single point, in our DFT code, 2 runs (112 to 176 atoms): 51 to 76 s each on one H100.", "RPBE relaxation of a bulk crystal, in our DFT code (1 atoms): 5 s on 8 vCPUs (AMD EPYC).", "RPBE single point, in our DFT code, 2 runs (112 to 176 atoms): 53 to 82 s each on one H100.", "r²SCAN relaxation of one of the parted halves, in our DFT code (65 atoms): 365 s on 16 vCPUs (Intel Xeon).", "r²SCAN single point, in our DFT code (65 atoms): 1,279 s on 16 vCPUs (AMD EPYC).", "PBEsol single point, in our DFT code (65 atoms): 718 s on 16 vCPUs (Intel Xeon).", "RPBE single point, in our DFT code (65 atoms): 617 s on 16 vCPUs (AMD EPYC).", "PBEsol single point, in our DFT code, in which at least one calculation stopped for want of memory: 443 s on 32 vCPUs (AMD EPYC).", "RPBE single point, in our DFT code, in which at least one calculation stopped for want of memory: 851 s on 32 vCPUs (AMD EPYC 9755).", "PBEsol single point of a strained bulk crystal, in our DFT code (1 atoms): 15 s on 16 vCPUs (Intel Xeon).", "RPBE single point of a strained bulk crystal, in our DFT code (1 atoms): 16 s on 16 vCPUs (Intel Xeon).", "r²SCAN transmission in our DFT code, 2 runs (306 atoms): 330 to 930 s each on one H100.", "PBEsol transmission in our DFT code, 2 runs (306 atoms): 128 to 727 s each on one H100.", "LAK transmission in our DFT code (306 atoms): 252 s on one H100."]}